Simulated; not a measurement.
{"formula": "Gd2Mn2O5S2", "space_group": "I4/mmm", "property": "relaxed structure and formation energy", "method": {"name": "r²SCAN", "program": "dft", "known_error": "On oxides and halides in our tests, it missed measured formation enthalpies by 0.07 eV per atom and volumes by 1% on average. Its competing phases and elements may have used any of our builds. Put on one zero, their energies agreed within 0.13 meV per atom in nine of ten, but about one magnetic run in fifty ended in another state."}, "notes": ["A learned potential took the relaxation's first steps, and DFT finished it. No distortion of lower symmetry was looked for, except any that an order of spins or orbitals brings, so the crystal may be unstable against one.", "The hull is built from a list of measured and predicted phases of these elements, in the same method. Most of those were relaxed by a learned potential and then loosely by DFT, which in a few left the potential's cell as it was.", "In our tests the cohesive energies of 22 transition metals missed by 0.4 eV per atom on average, and a compound carries its elements' errors in proportion.", "A label such as O1 counts that element's sites, in the structure's order.", "Our list of phases has no other structure of this formula, so none was compared.", "Without a U, r²SCAN can turn an insulating oxide or halide with moments into a metal.", "r²SCAN can give a metal moments that are too large, or that the real one lacks, and can choose the wrong order."], "caution": "Some of these results are doubtful; see the notes after them.", "structure": {"cell": {"a": 3.783, "c": 22.128}, "sites": [["Gd", "4e", 0, 0, 0.3403], ["Mn", "4e", 0, 0, 0.0776], ["O", "2a", 0, 0, 0], ["O", "8g", 0, 0.5, 0.0941], ["S", "4e", 0, 0, 0.2002]], "relaxed_in": "r²SCAN", "before_relaxation": {"source": "a calculated one from the Alexandria database", "space_group": "I4/mmm", "cell": {"a": 3.827, "c": 23.203}, "sites": [["Gd", "4e", 0, 0, 0.3381], ["Mn", "4e", 0, 0, 0.0786], ["O", "2a", 0, 0, 0], ["O", "8g", 0, 0.5, 0.1012], ["S", "4e", 0, 0, 0.2073]]}}, "values": {"formation_energy_eV_per_atom": -2.348, "energy_above_hull_meV_per_atom": 211, "cohesive_energy_eV_per_atom": 5.5, "band_gap_eV": 0.0, "states_at_fermi_level_per_eV_per_atom": 0.013, "unenhanced_sommerfeld_coefficient_mJ_per_K2_per_mol_of_atoms": 0.03, "density_g_per_cm3": 5.96, "volume_Å3_per_atom": 14.39, "magnetic_order": "antiferromagnetic", "kind_of_order_is_decided_in_this_method": false, "net_moment_μB_per_formula_unit": 0.0, "dimensions_of_bonding": 3, "is_polar": false, "nearest_neighbours_Å": {"Mn–O": 1.72, "Gd–O": 2.38, "Mn–S": 2.71}, "neighbours": {"Gd": "4 O at 2.38 Å and 5 S (4 at 2.82 and 1 at 3.10 Å)", "Mn": "5 O (1 at 1.72 and 4 at 1.93 Å) and 1 S at 2.71 Å [MnO₅S octahedron, uneven bonds, angles 79 to 101°]", "O1": "2 Mn at 1.72 Å (180° apart)", "O2": "2 Mn at 1.93 Å (158° apart) and 2 Gd at 2.38 Å", "S": "1 Mn at 2.71 Å and 5 Gd (4 at 2.82 and 1 at 3.10 Å)"}, "shortest_distances_of_other_pairs_Å": {"Gd–Mn": 3.23, "Mn–Mn": 3.43, "Gd–Gd": 3.78}, "lowest_mixture_of_other_formulas": [{"formula": "GdMn2O5", "space_group": "Pbam", "share_of_atoms": 0.291, "formation_energy_eV_per_atom": -2.695, "structure_is_from": "the Materials Project"}, {"formula": "Gd2O2(SO4)", "space_group": "C2/c", "share_of_atoms": 0.286, "formation_energy_eV_per_atom": -2.904, "structure_is_by_analogy": true}, {"formula": "MnS", "space_group": "F-43m", "share_of_atoms": 0.218, "formation_energy_eV_per_atom": -1.12, "structure_is_from": "the Materials Project"}, {"formula": "Gd2O2S", "space_group": "P-3m1", "share_of_atoms": 0.204, "formation_energy_eV_per_atom": -3.422, "structure_is_from": "the Materials Project"}], "energy_above_that_mixture_meV_per_atom": 211}, "notes_on_the_results": {"notes": ["The states at the Fermi level are averaged over about 0.1 eV. The mesh of k-points doesn't resolve so few, so they and the Sommerfeld coefficient are only rough.", "Through its 4 O and 5 S, Gd shares faces with 4 Gd and 4 Mn, edges with 4 Gd, and corners with 4 Gd and 1 Mn. Through its 5 O and 1 S, Mn shares faces with 4 Gd, and corners with 1 Gd and 5 Mn (Mn–O–Mn 158 to 180°).", "The formation energy is relative to ferromagnetic hcp Gd, antiferromagnetic δ-Mn (lower in r²SCAN than its usual form), O₂ molecules and orthorhombic S₈.", "The MnS in the mixture lies 45 meV per atom below its usual form, which is in space group Fm-3m (COD 9008675).", "The magnetic order is undecided, since the lowest states are too close to rank with confidence.", "Any gap is under 0.05 eV, as the valence and conduction bands touch or nearly do. They are at most 0.01 eV apart."]}, "run_times": {"relaxation_and_ground_state": ["The learned potential PET-OMat, first guess at the structure, which DFT may not use (11 atoms): 9 s on 4 vCPUs (AMD EPYC).", "r²SCAN single point, 11 runs (11 atoms, spin-polarised): from 11 s (72 k-points) to 30 s (243 k-points, light settings) on 4 vCPUs (Intel Xeon), summing to 3.8 min.", "r²SCAN single point, 18 runs (spin-polarised): from 5 s (22 atoms, 100 k-points, light settings) to 76 s (22 atoms, 392 k-points) on 16 vCPUs, summing to 5.9 min.", "r²SCAN relaxation, 4 runs (spin-polarised, 7 steps): from 20 s (11 atoms, 256 k-points) to 46 s (22 atoms, 128 k-points) on 16 vCPUs (Intel Xeon), summing to 2.1 min.", "r²SCAN single point with band energies, 3 runs (22 atoms, 392 k-points, spin-polarised): from 44 s (bands at 96 k-points) to 1.9 min (bands at 253 k-points) on 16 vCPUs (Intel Xeon), summing to 3.5 min.", "Together these used 3.3 vCPU-hours."]}}